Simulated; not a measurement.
{"formula": "In2O3", "space_group": "Ia-3", "property": "point defect", "of": {"defect": "W on In's site", "site": ["In", "24d", 0.2839, 0, 0.25]}, "method": {"name": "r²SCAN supercell at one k-point, searched from several starting structures in PBEsol, relaxed in VASP, given its energies by single points in our DFT code, corrected for its size, and set against HSE06's band edges, with VASP's changes of energy in a larger supercell of 160 atoms", "program": "VASP 6.6.1 for the supercells' structures, with our DFT code for their energies, our DFT code for the band edges and the permittivity, and pydefect 0.10.1 for the correction", "known_error": "This sort of defect wasn't checked systematically, but donors' levels deeper than 0.1 eV were 0.4 eV from measured ones on average, and anion vacancies' 0.6 eV; formation energies were 0.5 eV off for Schottky and Frenkel pairs, nearly all in halides, and a like calculation of neutral oxygen vacancies was 0.8 eV off; those tests had no larger supercell. All those tests but the oxygen vacancies' had VASP's energies for the supercells, and not our DFT code's. The cells weren't relaxed again in our DFT code, which would usually change the energies only slightly. A capture's relaxation and emission peak are more sensitive to that."}, "notes": ["Where W has a partly filled d or f shell, its levels are less sure, since r²SCAN misplaces such a shell.", "O₂ is taken as no richer than at 1000 K and 1 bar, and all else is at 0 K.", "Only the nearest neighbours are listed, so longer bonds may be left out. An element's sites are numbered in the order in which the structure lists them. HSE06 often makes so wide a gap too narrow, by a few tenths of an eV or, in the widest, by over 2 eV, so levels may lie further from one edge or both than is given, and one just inside the true gap may be missed. The edges' error also passes into the formation energies of charged states, and of those with a shallow or localised carrier.", "The remaining notes are on the crystal's structure and ground state.", "The gap of an oxide of Zn, Cd, In or tetravalent Sn in r²SCAN is often half the real one."], "caution": "Some of these results are doubtful; see the notes after them.", "structure": {"cell": {"a": 10.158}, "sites": [["In", "8a", 0, 0, 0], ["In", "24d", 0.2839, 0, 0.25], ["O", "48e", 0.0954, 0.1402, 0.6321]], "relaxed_in": "r²SCAN", "starting_structure": "a measured one from the Crystallography Open Database"}, "values": {"host_band_gap_eV": 2.6, "stable_charges": [3, 2, 1], "further_charges_may_be_stable": true, "transition_levels": [{"charges": "+3/+2", "above_valence_band_eV": 2.15, "below_conduction_band_eV": 0.45, "kind": "electron localised at the defect"}, {"charges": "+2/+1", "above_valence_band_eV": null, "below_conduction_band_eV": null}], "formation_energy_with_fermi_level_at_valence_band_top_eV": {"+3": -7.6, "+2": -5.45, "+1": null}, "formation_energy_with_fermi_level_in_mid_gap_eV": -3.71, "growth_for_these_energies": {"favours_the_defect": "most", "chemical_potentials_from_elements_at_0_K_eV": {"W": -0.21, "In": -0.03}, "in_equilibrium_with": ["solid InO from Alexandria", "solid W₁₈O₄₉ from the Materials Project"]}, "unpaired_electrons": {"+3": 0, "+2": 1}}, "ground_state": {"method": "r²SCAN", "program": "our DFT code", "energy_above_hull_meV_per_atom": 0, "magnetic_order": "none"}, "notes_on_the_results": {"notes": ["Its formation energy is below zero at every Fermi level, so either the crystal takes up this defect in bulk, or a competing phase that would limit it isn't listed.", "Charges from +3 to +1 were calculated, in a supercell of 80 atoms whose images lie 10.2 Å apart. There, at one mean-value k-point, away from Γ, VASP relaxed 19 defect structures with PBEsol, and then, with r²SCAN, the best at each charge that the defect held. A relaxation stops, often at its first step in the second functional, once it is predicted to gain under 4 meV more in the first or 8 meV in the second, and that gain is counted. One that runs out of steps may have up to 50 meV left. The size correction (after Kumagai and Oba) uses a static permittivity of 10.5. Each of two sites of In had its own search through the charges. The numbers here are for the site In2, on which the defect costs least in PBEsol at a charge of +3.", "Aligned by the mean electrostatic potential, HSE06's valence-band top lies 0.72 eV below r²SCAN's, and its conduction-band bottom 0.21 eV above r²SCAN's, whose gap is 1.66 eV with the supercell's settings. Unless it is said below, a deep level stays put while those edges move, so its depth changes by that edge's shift.", "The formation energies and levels are from single points in our DFT code with r²SCAN, at the same k-point, on the structures that VASP relaxed: the perfect cell's and the defect's at a charge of +3, and also as the trapped electron distorts it. The elements' energies are our DFT code's too, as the chemical potentials are. The structures, the spins, the orbitals that decide which states count, the band masses, the changes in the larger supercell and the relaxation that follows a capture are VASP's. So are r²SCAN's own gap and band edges above, and the energy by which the perfect crystal traps a carrier, which therefore compares only roughly with the energies here. Any other structure's energy is VASP's, plus the two codes' difference at the nearest of those charges.", "With r²SCAN, VASP also relaxed the states that are stable or nearly so in a larger supercell, of 160 atoms whose images lie 14.4 Å apart, and corrected them likewise. That changed their energies by −0.01 eV at +3 and −0.05 eV at +2 with the electron trapped. The results include those changes, while the structures, the relaxation that follows a capture and any other state's energy are the first cell's. Counting from the valence-band top, the first cell alone gave (+3/+2) at 2.18 eV; (+2/+1) not settled; (+1/0) not settled.", "At the level (+3/+2) the electron is localised on a single W (one with 6 O neighbours). Its energy is taken from the orbital that it fills, in the distorted cell with that orbital empty, since r²SCAN would spread it out, and moves with the conduction-band bottom from r²SCAN to HSE06. The level (+2/+1) isn't given: a further electron may well be held like the one before it, but this method can't show how deeply. It isn't known whether the defect can turn negative.", "At a charge of +3, it has 6 O at 1.88 to 2.10 Å, where In had 6 O at 2.14 to 2.23 Å. At a charge of +2 the defect has the localised electron. 71% of its orbital is on one W. The W's 6 bonds to O, of 1.88 to 2.10 Å, lengthen by between 0.00 and 0.09 Å.", "No figures are given for its capture of a hole at a charge of +2, since the larger supercell changed the energies of the two charges, but the atoms' relaxation between them was calculated only in the smaller one.", "The levels on the other site are only for information, and are from r²SCAN's energies in the first supercell, counted from HSE06's valence-band top. On In1 it costs 0.37 eV more in mid-gap, and has (+3/+2) at 2.01 eV; (+2/+1) not settled; (+1/0) not settled. So a lower state on another site may have been missed.", "Whether a charge more negative than +1 is stable isn't known, since that turns on an energy that this method can't give.", "These numbers aren't settled, and are only for information. With the Fermi level at the valence-band top, the formation energy came out at −2.95 eV or less at a charge of +1 and −0.39 eV or less at 0. A bound isn't a run's energy, but that of the next charge with a weakly bound carrier added."]}, "run_times": {"this_property": ["Our DFT code, r²SCAN single point, 4 runs: from 7 s (40 atoms, 3×3×3 k-mesh) to 59 s (80 atoms, 1 k-point, charged cell) on 4 vCPUs, summing to 1.9 min.", "Our DFT code, HSE06 single point with band energies (40 atoms, 3×3×3 k-mesh, bands at 4 k-points): 1.7 min on 32 vCPUs (AMD EPYC).", "Our DFT code, r²SCAN single point with band energies, 2 runs (40 atoms, 32 k-points): 18 s (bands at 4 k-points) and 50 s (bands at 12 k-points) on 4 vCPUs.", "Our DFT code, r²SCAN DFPT Γ-point phonons, permittivity and Born charges with their ground state (40 atoms, 3×3×3 k-mesh, 3×3×3 k-mesh for the density and further k-points of its own for the field's response): 2.6 min on 16 vCPUs (AMD EPYC).", "pydefect, finite-size charge corrections, 34 runs: 2 to 7 s each on 4 vCPUs, summing to 85 s.", "Its runs, timed or not, include those on the perfect crystal, and any on an element, but not those behind its hull of competing phases."]}}